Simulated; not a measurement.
{"formula": "Ti3NbC2P2", "space_group": "P3m1", "property": "plasma frequency and Fermi velocity", "method": {"name": "r²SCAN", "program": "The DFT code and BoltzTraP2 26.3.1", "known_error": "In our tests on 28 metals, its plasma frequencies missed the measured ones by 13% in the median and were mostly too high, most of all in the magnets Fe and FeSn, at 1.7 and 2.6 times the measured."}, "notes": ["BoltzTraP2 interpolated the bands from 553 irreducible k-points. The sums over the Fermi surface are at 300 K, without spin–orbit coupling. The plasma frequency is Drude's, unscreened. All electrons are taken to have one mean free path λ, which isn't calculated. Correlations that make electrons heavier are left out."], "structure": {"cell": {"a": 3.216, "c": 11.463}, "sites": [["Ti", "1a", 0, 0, 0], ["Ti", "1a", 0, 0, 0.2928], ["Ti", "1b", "1/3", "2/3", 0.4943], ["Nb", "1b", "1/3", "2/3", 0.7943], ["C", "1c", "2/3", "1/3", 0.3936], ["C", "1c", "2/3", "1/3", 0.9024], ["P", "1a", 0, 0, 0.642], ["P", "1b", "1/3", "2/3", 0.1468]], "relaxed_in": "r²SCAN", "starting_structure": "a calculated one from the Open Quantum Materials Database"}, "values": {"plasma_frequency_eV": 3.13, "rms_fermi_velocity_1e5_m_per_s": 3.52, "resistivity_times_mean_free_path_1e-16_ohm_m2": 18.3, "lowest_plasma_frequency_eV": 2.66, "highest_plasma_frequency_eV": 3.34, "resistivity_times_mean_free_path_along_best_axis_1e-16_ohm_m2": 16.3, "resistivity_times_mean_free_path_along_worst_axis_1e-16_ohm_m2": 24.2}, "ground_state": {"method": "r²SCAN", "program": "dft", "energy_above_hull_meV_per_atom": 8, "magnetic_order": "none"}, "notes_on_the_results": {"notes": ["The plasma frequency is 3.34 eV in the ab plane and 2.66 along c, with a root mean square of 3.13. On their own k-mesh, these sums have 0.39 states per eV and atom at the Fermi level.", "The resistivity times λ is 16.3 × 10⁻¹⁶ Ω m² in the ab plane and 24.2 along c, with a harmonic mean of 18.3."]}, "run_times": {"this_property": ["r²SCAN single point with band energies (8 atoms, 576 k-points, bands at 88 k-points): 17 s on 4 vCPUs (AMD EPYC).", "r²SCAN single point with band energies, 4 runs (8 atoms, 576 k-points): from 8 s (bands at 216 k-points) to 15 s (bands at 320 k-points) on 16 vCPUs, summing to 48 s.", "BoltzTraP2, band interpolation and Boltzmann transport, 3 runs (8 atoms, 7 bands): from 4 s (88 irreducible k-points) to 4 s (553 irreducible k-points) on 4 vCPUs (Intel Xeon), summing to 12 s.", "Together these used 15 vCPU-minutes."]}}